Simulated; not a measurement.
{"material": "amorphous SiO₂/largely crystalline HfO₂ with an oxide layer of 75% Mg and 25% Ga", "family": "dipole layers between amorphous silica and largely crystalline hafnia", "design": {"dopant": "Ga", "codopant": "Mg", "share": 75}, "added_cations_1e14_per_cm2": {"Ga": 1.81, "Mg": 5.44}, "method": "Learned potentials made this structure. NEP89 quenched the two films, and PET-MAD relaxed them, and then, with every mass set to 25 u, melted the middle of the stack at 5000 K, held it at 3200 K for 4.5 ps, cooled it to 1400 K in 9 ps and then to 100 K, and relaxed it. r²SCAN at 500 eV (PAW, Γ point, dipole correction) then relaxed it for up to 12 steps, towards 0.12 eV/Å. Atoms tagged 0 stayed where the potentials put them, and those tagged 2 moved as one body. The undoped stacks' and crystalline oxides' values were calculated beforehand in the DFT code, with the same PAW files. A threshold shift is the vacuum step of a blank, which is the same stack with a layer of HfO₂, less this stack's.", "check_against_measurements": "This method missed its check: for six elements, differences between mean shifts were 0.32 V off, where 0.25 was allowed and predicting no change gives 0.44. That supports a large change's direction, and not its size. The other quantities are unchecked. No measured shift was compared for Ga.", "limits": "There is no silicon channel, gate metal or fixed charge, and the layer was put at the interface by hand. The potentials have no explicit long-range electrostatics. PET-MAD's energies favour large dipoles more than r²SCAN's do, so it probably exaggerates differences between layers. The slab's free faces can set its gap. The melt's height is fixed by an assumed volume for each oxide, which the added thickness mostly repeats.", "note": "This is one small glass. Its step scatters from glass to glass by 0.6 to 1.2 V, depending on the layer, so only the mean of many is a prediction. A state's shares are as the DFT code divides it among the atoms, and another division would give other shares.", "zero_of_the_shifts": "The blank only adds HfO₂ to HfO₂, which should shift nothing, yet its vacuum step lies 0.26 ± 0.05 V from that of the stack with no layer, for an unknown cause. So the zero of these shifts is unsure by about that much, and those from the blank were mostly more negative than the measured ones. This layer's mean shift is negative from the blank and positive from the stack with no layer, so the calculation doesn't show which way it moves a threshold.", "threshold_shift_of_all_cells_V": {"mean": -0.257, "standard_error": 0.077, "cells": 128, "mean_from_the_stack_with_no_layer": 0.007}, "r2SCAN": {"vacuum_step_hafnia_less_silica_eV": -0.547, "slab_gap_eV": 4.407, "highest_filled_state_shares": {"Si": 0.0, "O": 0.95, "Hf": 0.04, "Mg": 0.0, "Ga": 0.0}, "lowest_empty_state_shares": {"Si": 0.13, "O": 0.64, "Hf": 0.11, "Mg": 0.08, "Ga": 0.05}, "threshold_shift_V": -0.305, "largest_force_left_eV_per_angstrom": 0.114, "dopants": {"Ga": {"effective_coordination_number": 3.98, "oxygen_bond_angstrom": 1.857, "share_of_its_oxygens_on_Si": 0.43, "share_of_its_oxygens_on_Hf": 0.43}, "Mg": {"effective_coordination_number": 4.4, "oxygen_bond_angstrom": 2.05, "share_of_its_oxygens_on_Si": 0.22, "share_of_its_oxygens_on_Hf": 0.78}}, "Si_O_Si_bridges": 44, "oxygens_on_one_Si": 9, "O_O_bonds": 0}, "structure_from_the_learned_potentials": {"cell_angstrom": [10.5, 10.5, 28.0], "elements": "Si O Si O O O O O O Si O O O O Si Si O Si O Si O O O O Si O Si Si O O Si O O Si Si Si O O O Si O Si O O O Si Si Si Si O O O O O O O O O O O Si Si O O Si O O Si O O O O O O O Hf Hf O O Hf O O O Hf O O Hf O Hf O O Hf O Hf O O Hf Hf O O Hf O O Hf O O O O Hf Hf Hf O O O O O Hf O Hf O O O O O O O O Hf Hf O O O Hf Hf Hf O O O O O O Hf Hf O O O O Mg Mg Ga O Mg O O O Mg Ga Mg Mg O O", "tags": "00010100001101010001111001111001111101100101001000011001000111011110001111212111112121212121211111221211212122221112212222211211122122121222122211111111111111111", "positions_angstrom": [[9.522, 5.212, 6.404], [1.116, 10.161, 7.614], [8.882, 2.516, 6.397], [1.942, 9.232, 11.626], [2.77, 6.05, 5.571], [0.146, 2.487, 11.781], [8.828, 3.955, 5.62], [6.67, 3.954, 8.97], [2.35, 8.626, 5.689], [1.227, 9.735, 6.024], [9.778, 0.352, 13.181], [0.136, 8.219, 13.12], [7.623, 1.512, 6.13], [4.087, 7.967, 10.189], [9.323, 7.994, 6.343], [3.498, 4.509, 9.111], [2.025, 3.406, 5.309], [4.542, 7.228, 8.854], [2.175, 1.933, 7.359], [2.969, 10.417, 11.208], [8.713, 1.478, 10.331], [0.578, 1.839, 9.309], [4.233, 6.105, 11.804], [5.944, 7.46, 8.035], [6.15, 8.318, 6.655], [4.456, 9.727, 11.642], [9.464, 9.325, 13.583], [9.743, 8.02, 9.474], [2.712, 0.314, 9.631], [8.635, 5.38, 7.771], [1.447, 2.0, 5.902], [7.137, 10.034, 10.607], [6.011, 2.213, 10.899], [7.803, 7.465, 11.763], [9.977, 2.49, 10.317], [2.806, 5.321, 11.852], [1.71, 0.561, 5.181], [4.198, 3.089, 9.352], [3.931, 7.976, 13.362], [3.375, 7.465, 6.139], [9.518, 6.581, 5.561], [10.258, 1.934, 13.282], [7.717, 8.217, 6.236], [4.672, 5.641, 9.243], [3.365, 7.484, 7.765], [2.111, 4.739, 6.285], [1.085, 7.871, 11.824], [8.258, 4.146, 8.746], [6.875, 0.624, 7.296], [3.033, 4.495, 7.58], [9.944, 7.774, 7.849], [9.034, 2.862, 13.783], [2.994, 4.163, 12.952], [5.924, 9.937, 6.748], [8.842, 2.826, 7.995], [9.717, 9.601, 9.849], [4.935, 7.755, 5.684], [0.576, 4.932, 6.783], [10.242, 9.147, 5.655], [0.469, 7.472, 10.37], [8.394, 0.017, 9.743], [5.737, 2.651, 9.395], [5.98, 1.523, 8.288], [8.391, 7.43, 10.214], [4.528, 7.865, 11.832], [9.253, 3.981, 10.057], [7.979, 5.962, 12.334], [1.67, 0.915, 8.512], [10.326, 1.927, 6.025], [8.086, 10.448, 8.141], [2.455, 4.775, 10.331], [1.759, 6.476, 12.274], [4.981, 8.795, 18.668], [9.334, 9.05, 15.164], [1.473, 4.694, 22.814], [6.03, 0.527, 11.91], [8.478, 6.139, 21.284], [1.519, 1.52, 19.048], [8.47, 1.052, 19.208], [10.01, 7.868, 18.747], [6.162, 7.563, 11.657], [1.193, 9.029, 18.754], [6.721, 2.304, 20.808], [10.06, 2.293, 18.475], [1.466, 2.251, 22.752], [1.675, 6.622, 15.48], [3.222, 3.547, 22.39], [10.208, 6.711, 17.191], [6.723, 3.554, 22.395], [0.211, 4.019, 17.598], [4.976, 9.945, 22.811], [3.403, 2.379, 18.602], [10.22, 7.546, 20.793], [2.982, 7.993, 18.727], [8.241, 3.352, 18.046], [8.309, 8.8, 18.116], [3.612, 7.547, 15.327], [4.79, 10.117, 17.174], [6.726, 10.273, 20.997], [8.479, 9.951, 22.809], [6.817, 2.073, 18.6], [3.226, 5.018, 20.999], [5.073, 6.225, 19.2], [6.744, 7.492, 18.683], [10.222, 10.273, 20.987], [10.194, 0.841, 17.134], [3.221, 2.296, 20.803], [1.52, 6.435, 19.103], [4.976, 0.888, 21.289], [10.226, 8.8, 22.377], [1.474, 0.885, 21.276], [10.215, 2.3, 20.797], [3.35, 1.093, 17.104], [4.491, 5.649, 15.335], [8.482, 6.421, 19.217], [8.474, 2.258, 22.76], [4.976, 6.136, 21.287], [6.593, 0.822, 16.878], [3.227, 8.799, 22.381], [6.736, 7.552, 20.802], [3.23, 7.545, 20.798], [3.228, 10.269, 20.99], [4.97, 4.697, 22.819], [5.193, 8.752, 15.824], [4.978, 1.032, 19.152], [1.475, 7.503, 22.746], [6.557, 3.756, 15.365], [1.502, 5.504, 17.25], [7.903, 4.467, 13.988], [8.486, 7.508, 22.759], [6.725, 5.024, 21.005], [6.749, 6.127, 17.245], [8.474, 0.892, 21.282], [1.475, 6.131, 21.28], [4.96, 5.19, 17.399], [4.969, 2.254, 22.764], [3.432, 6.64, 17.327], [4.981, 7.504, 22.757], [8.475, 4.702, 22.816], [10.225, 5.018, 20.995], [2.909, 9.088, 16.881], [6.731, 8.801, 22.387], [10.221, 3.548, 22.386], [1.477, 9.945, 22.801], [4.253, 2.474, 14.562], [3.094, 1.251, 12.073], [8.233, 8.706, 12.702], [6.046, 5.438, 11.455], [6.115, 1.832, 15.137], [4.875, 4.192, 14.268], [6.089, 4.297, 12.924], [1.54, 0.091, 17.465], [5.309, 3.428, 18.294], [6.624, 0.744, 13.66], [1.108, 2.027, 14.153], [8.671, 5.174, 17.237], [2.755, 2.36, 13.495], [8.602, 10.217, 16.724], [10.216, 7.105, 15.222], [2.991, 4.111, 17.613], [8.91, 5.601, 15.193]]}, "structure_after_r2SCAN": {"cell_angstrom": [10.5, 10.5, 28.0], "elements": "Si O Si O O O O O O Si O O O O Si Si O Si O Si O O O O Si O Si Si O O Si O O Si Si Si O O O Si O Si O O O Si Si Si Si O O O O O O O O O O O Si Si O O Si O O Si O O O O O O O Hf Hf O O Hf O O O Hf O O Hf O Hf O O Hf O Hf O O Hf Hf O O Hf O O Hf O O O O Hf Hf Hf O O O O O Hf O Hf O O O O O O O O Hf Hf O O O Hf Hf Hf O O O O O O Hf Hf O O O O Mg Mg Ga O Mg O O O Mg Ga Mg Mg O O", "tags": "00010100001101010001111001111001111101100101001000011001000111011110001111212111112121212121211111221211212122221112212222211211122122121222122211111111111111111", "positions_angstrom": [[9.522, 5.212, 6.404], [1.116, 10.161, 7.614], [8.882, 2.516, 6.397], [1.946, 9.251, 11.557], [2.77, 6.05, 5.571], [0.18, 2.527, 11.751], [8.828, 3.955, 5.62], [6.67, 3.954, 8.97], [2.35, 8.626, 5.689], [1.227, 9.735, 6.024], [9.846, 0.349, 13.064], [0.131, 8.21, 13.01], [7.623, 1.512, 6.13], [4.005, 7.953, 10.152], [9.323, 7.994, 6.343], [3.513, 4.514, 9.1], [2.025, 3.406, 5.309], [4.542, 7.228, 8.854], [2.175, 1.933, 7.359], [2.99, 10.417, 11.15], [8.728, 1.486, 10.323], [0.582, 1.844, 9.295], [4.266, 6.114, 11.779], [5.944, 7.46, 8.035], [6.15, 8.318, 6.655], [4.485, 9.742, 11.517], [9.478, 9.338, 13.479], [9.769, 8.043, 9.454], [2.748, 0.321, 9.578], [8.635, 5.38, 7.771], [1.447, 2.0, 5.902], [7.152, 10.024, 10.562], [6.037, 2.191, 10.874], [7.8, 7.493, 11.676], [9.988, 2.501, 10.305], [2.83, 5.345, 11.811], [1.71, 0.561, 5.181], [4.209, 3.1, 9.353], [3.931, 8.072, 13.221], [3.375, 7.465, 6.139], [9.518, 6.581, 5.561], [10.288, 1.933, 13.236], [7.717, 8.217, 6.236], [4.7, 5.642, 9.233], [3.365, 7.484, 7.765], [2.111, 4.739, 6.285], [1.118, 7.878, 11.748], [8.258, 4.146, 8.746], [6.875, 0.624, 7.296], [3.033, 4.495, 7.58], [9.944, 7.774, 7.849], [9.031, 2.816, 13.726], [3.02, 4.161, 12.88], [5.924, 9.937, 6.748], [8.842, 2.826, 7.995], [9.753, 9.62, 9.843], [4.935, 7.755, 5.684], [0.576, 4.932, 6.783], [10.242, 9.147, 5.655], [0.505, 7.462, 10.302], [8.419, 0.024, 9.735], [5.742, 2.649, 9.391], [5.98, 1.523, 8.288], [8.404, 7.456, 10.139], [4.543, 7.881, 11.741], [9.262, 3.987, 10.045], [7.962, 5.988, 12.227], [1.67, 0.915, 8.512], [10.326, 1.927, 6.025], [8.086, 10.448, 8.141], [2.462, 4.802, 10.295], [1.78, 6.49, 12.222], [5.101, 8.778, 18.4], [9.38, 9.047, 15.045], [1.623, 4.665, 22.489], [6.055, 0.514, 11.868], [8.628, 6.11, 20.959], [1.663, 1.503, 18.726], [8.617, 1.032, 18.876], [10.142, 7.868, 18.444], [6.165, 7.59, 11.505], [1.325, 9.03, 18.431], [6.871, 2.274, 20.483], [10.207, 2.285, 18.174], [1.617, 2.222, 22.426], [1.804, 6.611, 15.222], [3.372, 3.517, 22.065], [10.358, 6.707, 16.91], [6.873, 3.524, 22.069], [0.346, 4.021, 17.316], [5.126, 9.916, 22.486], [3.546, 2.368, 18.279], [10.37, 7.517, 20.468], [3.106, 7.99, 18.45], [8.381, 3.354, 17.765], [8.434, 8.804, 17.884], [3.725, 7.576, 15.16], [4.946, 10.112, 16.919], [6.876, 10.244, 20.672], [8.629, 9.922, 22.483], [6.963, 2.085, 18.327], [3.376, 4.988, 20.674], [5.257, 6.17, 18.879], [6.875, 7.477, 18.364], [10.373, 10.243, 20.662], [10.329, 0.86, 16.819], [3.371, 2.267, 20.478], [1.663, 6.423, 18.802], [5.126, 0.859, 20.963], [10.376, 8.771, 22.052], [1.624, 0.856, 20.951], [10.365, 2.271, 20.472], [3.498, 1.084, 16.785], [4.604, 5.684, 15.045], [8.621, 6.391, 18.889], [8.624, 2.229, 22.435], [5.126, 6.107, 20.962], [6.733, 0.817, 16.628], [3.378, 8.77, 22.056], [6.886, 7.522, 20.477], [3.38, 7.516, 20.473], [3.378, 10.24, 20.665], [5.12, 4.668, 22.494], [5.384, 8.705, 15.628], [5.115, 1.008, 18.83], [1.626, 7.474, 22.421], [6.576, 3.82, 15.214], [1.653, 5.481, 16.959], [7.938, 4.467, 13.837], [8.636, 7.478, 22.434], [6.875, 4.995, 20.68], [6.897, 6.142, 16.911], [8.624, 0.863, 20.957], [1.625, 6.102, 20.955], [5.14, 5.16, 17.073], [5.119, 2.225, 22.439], [3.584, 6.623, 17.078], [5.131, 7.475, 22.432], [8.625, 4.672, 22.49], [10.375, 4.989, 20.669], [3.052, 9.09, 16.582], [6.881, 8.772, 22.062], [10.372, 3.518, 22.061], [1.627, 9.916, 22.476], [4.344, 2.462, 14.371], [3.088, 1.243, 12.014], [8.233, 8.728, 12.614], [6.069, 5.457, 11.308], [6.209, 1.888, 14.98], [4.903, 4.196, 14.017], [6.15, 4.224, 12.702], [1.67, 0.1, 17.14], [5.441, 3.407, 17.999], [6.737, 0.73, 13.574], [1.137, 2.047, 14.109], [8.836, 5.193, 17.008], [2.778, 2.353, 13.428], [8.682, 10.265, 16.544], [10.332, 7.092, 14.969], [3.145, 4.083, 17.266], [9.029, 5.591, 14.946]]}, "run_times": ["melt and quench of 2 cells with the learned potential PET-MAD, 64 runs (161 atoms): 2,047 to 5,762 s each on 4 vCPUs (AMD EPYC, Intel Xeon).", "r²SCAN relaxation, 128 runs (161 atoms): 95 to 1,109 s each on 16 vCPUs (AMD EPYC, Intel Xeon).", "HSE06 single point, 4 runs (161 atoms): 437 to 727 s each on 16 vCPUs (AMD EPYC, Intel Xeon)."]}